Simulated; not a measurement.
{"formula": "B2AsP", "space_group": "P-4m2", "property": "point defect", "of": {"defect": "Si on B's site"}, "method": {"name": "HSE06 supercell at one k-point, with the atoms held where r²SCAN left them after a search in PBEsol, and corrected for its size", "program": "VASP 6.6.1, with our DFT code for the band gap and the permittivities, and pydefect 0.10.1 for the correction"}, "notes": ["Charges from +1 to −1 were calculated, in a supercell of 68 atoms whose images lie 9.9 Å apart. There, at one mean-value k-point, away from Γ, VASP relaxed ten defect structures with PBEsol, and then, with r²SCAN, the best at each charge that the defect held. A relaxation stops, often at its first step in the second functional, once it is predicted to gain under 4 meV more in the first or 8 meV in the second, and that gain is counted. One that runs out of steps may have up to 50 meV left. The size correction (after Kumagai and Oba) uses a static permittivity of 9.1 to 9.2 by axis.", "Only the nearest neighbours are listed, so longer bonds may be left out.", "A shallow level's depth isn't the hybrid's own, since the model takes its mass and permittivity from the study in r²SCAN.", "The remaining notes are on the crystal's structure and ground state.", "The gap in r²SCAN is typically 20 to 30% too narrow, by our tests."], "caution": "Some of these results are doubtful; see the notes after them.", "structure": {"cell": {"a": 3.293, "c": 4.661}, "sites": [["B", "2g", 0, 0.5, 0.2624], ["As", "1a", 0, 0, 0], ["P", "1c", 0.5, 0.5, 0.5]], "relaxed_in": "r²SCAN", "starting_structure": "a calculated one from the Alexandria database"}, "values": {"host_band_gap_eV": 1.8, "stable_charges": [1, 0], "further_charges_may_be_stable": true, "transition_levels": [{"charges": "+1/0", "above_valence_band_eV": 1.73, "below_conduction_band_eV": 0.08, "kind": "shallow donor"}]}, "ground_state": {"method": "r²SCAN", "program": "our DFT code", "energy_above_hull_meV_per_atom": 29, "magnetic_order": "none"}, "notes_on_the_results": {"notes": ["VASP then ran HSE06 on two of the defect's structures and on the perfect cell, with the atoms held. Those are the states that were stable in r²SCAN or might become so, and the hybrid hasn't tested any other charge. The valence-band top is the perfect cell's highest level, moved by r²SCAN's step from its k-point to the true top, and the gap of 1.8 eV is HSE06's by our DFT code.", "As the Fermi level rises through the gap, the defect's charge goes from +1 to 0. (+1/0) is shallow: no deeper state of its electron was found, and a hydrogen-like model with a calculated band mass of 0.48 free-electron masses binds it by roughly 0.077 eV. No negative state was found to be stable in the gap.", "Counting from the valence-band top, the study from r²SCAN's energies, in the same gap, has (+1/0) shallow, about 0.077 eV from the conduction-band bottom by a hydrogen-like model.", "At a charge of +1, it has 2 P at 2.18 Å and 2 As at 2.23 Å, where B had 2 P at 1.98 Å and 2 As at 2.05 Å.", "In HSE06 some of the charge is in a band at a charge of 0, so that state is left out.", "At a charge of −1 the extra electrons spread widely from each of the search's usual starting structures that settled in PBEsol, whose conduction band lies too low. A DX centre isn't ruled out.", "These further numbers aren't settled. A state at a charge of 0 isn't counted, since some of the charge is in a band. If it is counted, then by HSE06's own states, at +1 and 0, (+1/0) lies 0.19 eV inside the conduction band. The energy of so spread an electron depends on the cell. At its one k-point, the perfect crystal's lowest empty level lies 0.75 eV above the conduction-band bottom, and the electron gains up to 0.15 eV by exchange with itself."], "on_the_method": {"known_error": "Twenty donors' levels were 0.13 eV from measured ones on average, but the eight deeper than 0.1 eV were 0.3 off and the worst 1.2."}}, "run_times": {"this_property": ["Our DFT code, r²SCAN single point (4 atoms, 245 k-points): 5 s on 4 vCPUs (Intel Xeon).", "Our DFT code, HSE06 single point with band energies (4 atoms, 256 k-points, bands at 3 k-points): 16 s on 16 vCPUs (Intel Xeon).", "Our DFT code, r²SCAN single point with band energies (4 atoms, 567 k-points, bands at 4 k-points): 7 s on 4 vCPUs (Intel Xeon).", "Our DFT code, r²SCAN DFPT Γ-point phonons, permittivity and Born charges with their ground state (4 atoms, 490 k-points, 1,690-point k-mesh for the density and further k-points of its own for the field's response): 53 s on 4 vCPUs (AMD EPYC).", "pydefect, finite-size charge corrections, 10 runs: 2 to 3 s each on 4 vCPUs (AMD EPYC), summing to 26 s.", "Its runs, timed or not, include those on the perfect crystal, and the semilocal search for the defect's structures."]}}